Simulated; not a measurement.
{"formula": "LaCuSn2", "space_group": "Cmcm", "property": "orbital make-up of the electronic states", "method": {"name": "r²SCAN, with Löwdin's projections of the states", "program": "our DFT code", "known_error": "In our tests on 61 crystals, our DFT code and VASP agreed within 0.05 eV on a centre and 1 point on a share nine times in ten, but another choice of orbitals often changes a share by 10 to 60% of itself, and typically moves a centre by 0.1 eV, or by 0.3 for an early metal's d and 0.7 for a metal's p."}, "notes": ["Our DFT code projects the states on free atoms' orbitals, made orthogonal by Löwdin's method, and our own script averages over energy, so counts and shares are approximate.", "A shell's centre is the mean energy of the middle 80% of its filled states, over all its element's atoms, and its marks are the means around their 10% and 90% points. Its count includes its share of the bonds, so a formally empty shell has one too.", "Energies are from the Fermi level, and states are counted down to −12 eV, or −17 for La 5d, Sn 5s and Sn 5p. A shell may have gaps between its marks, so its centre is a mean and needn't be a level. Weight in a distant band can pull a mark far out, and the centre too.", "Densities of states are of both spins, and are converged to about 5%, except beside narrow peaks and in dips. Those at the Fermi level are averaged over about 0.1 eV, so beside a steep edge they take in its tail.", "The rest of the states lies in shells that aren't named, such as most elements' outer s, or in no orbital, as between the atoms. Most metals' empty p shells aren't projected on, so their neighbours' counts and shares take in part of that weight.", "The d shell of La is wide enough to take in part of the neighbours' states, so its weight in the filled states and at the Fermi level can be too high.", "The f shell of La is empty in the free atom, so its count is mixed in from other states, and its weight in the filled states and at the Fermi level depends much on the projection.", "These states are calculated without spin–orbit coupling, which would split Sn 5p."], "values": {"filled_shells": {"La 5d": {"electrons_per_atom": 2.2, "centre_eV": -2.41, "lower_mark_eV": -7.2, "upper_mark_eV": -0.5}, "La 4f": {"electrons_per_atom": 0.2, "centre_eV": -1.64, "lower_mark_eV": -4.9, "upper_mark_eV": -0.2}, "Cu 3d": {"electrons_per_atom": 9.7, "centre_eV": -3.69, "lower_mark_eV": -4.3, "upper_mark_eV": -2.8}, "Sn 5s": {"electrons_per_atom": 1.4, "centre_eV": -7.9, "lower_mark_eV": -10.0, "upper_mark_eV": -3.1}, "Sn 5p": {"electrons_per_atom": 2.9, "centre_eV": -3.12, "lower_mark_eV": -6.8, "upper_mark_eV": -1.0}}, "states_at_the_fermi_level_per_eV_per_atom": 0.25, "mean_states_per_eV_per_atom_in_ranges_from_the_fermi_level": {"−1.5 to 0 eV": 0.39, "−0.3 to 0 eV": 0.24, "0 to 0.3 eV": 0.31, "0 to 1.5 eV": 0.75}, "shares_at_the_fermi_level_percent": {"La 5d": 37, "Sn 5p": 32, "La 4f": 9, "Sn 5s": 9, "Cu 3d": 5, "the rest": 7}, "states_at_the_fermi_level_per_eV_per_atom_of_its_element": {"La 5d": 0.38, "La 4f": 0.096, "Cu 3d": 0.053, "Sn 5s": 0.044, "Sn 5p": 0.17}}, "structure": {"cell": {"a": 4.554, "b": 18.783, "c": 4.575}, "sites": [["La", "4c", 0, 0.1061, 0.25], ["Cu", "4c", 0, 0.3224, 0.25], ["Sn", "4c", 0, 0.4562, 0.25], ["Sn", "4c", 0, 0.7501, 0.25]], "relaxed_in": "r²SCAN", "starting_structure": "a calculated one from the Open Quantum Materials Database"}, "ground_state": {"method": "r²SCAN", "program": "our DFT code", "energy_above_hull_meV_per_atom": 2, "magnetic_order": "none"}, "notes_on_the_results": {"notes": ["Within 1.5 eV of the Fermi level the density of states, per eV and atom and averaged over about 0.1 eV, is highest (3.00) at the upper end of that range. Within 1.5 eV of the Fermi level it is lowest (0.23) at −0.05 eV."]}, "run_times": {"this_property": ["Our DFT code, r²SCAN single point with density of states (8 atoms, 8×8×8 k-mesh, 3,150-point k-mesh for the density of states): 39 s on 16 vCPUs (AMD EPYC)."]}}